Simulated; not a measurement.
{"formula": "La2AuGe3", "space_group": "Fmmm", "property": "optical response and colour of a metal", "method": {"name": "r²SCAN", "program": "dft", "known_error": "In our tests on 21 metals, its reflectance near 633 nm missed the measured one by 4 percentage points in the median, but by 19 to 28 in copper, TiN and AuAl₂, and in an earlier test by 38 in VN."}, "notes": ["The spectrum is that of independent particles, without local fields or spin–orbit coupling. The free electrons' damping isn't calculated, but taken as 0.1 eV. The transitions between bands are smeared by 0.1 eV, and their lifetimes, which would smooth peaks and dips, are left out.", "A reflectance is a flat surface's at normal incidence, and the colour is that of its mirror reflection in daylight. They and ε are means over polarisations. The film is free-standing and has that mean ε, and the sunlight is AM1.5G. The sphere is far smaller than the wavelength, and a value for a range is a mean over photon energy. The dip is the lowest clear local minimum from 390 to 750 nm, and its place is only rough.", "r²SCAN misplaces the f levels of La, so the transitions from or to them are unreliable.", "The lowest plasmon is taken as the first energy at which ε₁ rises through zero with an ε₂ under 2, or under 5 if that zero is sharp. The strongest peak of energy loss can lie far higher. Over 8 eV ε₁ often grazes zero, so the plasmon can be many eV wide, and another zero could have counted. Its energy hasn't been tested against measurement."], "caution": "The crystal's structure or ground state is in some doubt; see the notes after the results.", "values": {"unscreened_plasma_energy_of_free_electrons_eV": 2.79, "least_unscreened_plasma_energy_over_polarisations_eV": 2.31, "polarisation_of_plasmon_and_onset": "along c", "lowest_plasmon_eV": 13.34, "interband_onset_eV": null, "reflectance_percent": {"450 nm": 43, "550 nm": 46, "633 nm": 48, "650 nm": 48}, "permittivity_at_633_nm": {"ε1": 1.7, "ε2": 19}, "dip_in_reflectance": {"wavelength_nm": 480, "reflectance_percent": 43}, "interband_ε2": {"0.5 eV": 53, "0.75 eV": 25, "1 eV": 27, "1.25 eV": 25, "1.5 eV": 25, "2 eV": 18, "3 eV": 16, "5 eV": 8.5}, "colour_CIELAB": {"L*": 74, "a*": 2, "b*": 3, "C*": 4}, "sunlight_absorbed_by_an_opaque_piece_percent": 48, "daylight_through_a_10_nm_film_percent": 29, "width_of_hyperbolic_range_eV": 0.0, "absorption_of_a_small_sphere_in_water_um2_per_um3": {"400 to 700 nm": 14, "700 to 1350 nm": 5.8}, "mean_interband_ε2_from_800_to_2500_nm": 28}, "structure": {"cell": {"a": 8.636, "b": 8.832, "c": 14.953}, "sites": [["La", "8f", 0.25, 0.25, 0.25], ["La", "8h", 0, 0.2447, 0], ["Au", "8i", 0, 0, 0.3334], ["Ge", "8i", 0, 0, 0.1656], ["Ge", "16n", 0.25, 0, 0.0828]], "relaxed_in": "r²SCAN", "starting_structure": "a guess, made by putting other elements into a known structure and scaling its cell"}, "ground_state": {"method": "r²SCAN", "program": "dft", "energy_above_hull_meV_per_atom": 10, "magnetic_order": "none"}, "notes_on_the_results": {"notes": ["The free electrons' plasma energy is 2.79 eV (3.0 along a, 2.3 along b and 3.0 along c). The plasmon is given for light polarised along c, where the crystal conducts best. That polarisation's ε₁ first rises through zero at 0.77 eV, but with an ε₂ of 29 that is too damped to count as a plasmon. The lowest zero that is sharp, or has little loss, is the plasmon at 13.34 eV.", "Up to 8 eV, the mean ε₂ of the transitions between bands has a local peak of 17 at 3.2 eV. For light polarised along c, the ε₂ of the transitions between bands is already over 1 at 0.3 eV, the lowest energy that is looked at, so no onset is given. A clear window, in which it stays under 1 just above the plasmon, is looked for only where the plasmon lies under 5 eV.", "At 633 nm, by axis, ε is 1.9 + 25i along a, 2.9 + 8.0i along b and 0.24 + 23i along c. Depending on the polarisation, it reflects 56% along a, 33% along b and 56% along c, a contrast of 23 points.", "The absorption of a small sphere of it in water has no strong, clear peak between 0.5 and 5 eV, but rises to 56 μm² per μm³ by 5 eV. The sphere's plasmon needs ε₁ near −3.5 and a small ε₂.", "From 4.40 eV to 6.13 eV, ε₁ is negative for one polarisation and positive for another, and that is the widest of several such stretches. But to count as hyperbolic it has to be larger in size than ε₂ in both, and no such range is 0.05 eV wide. Within that stretch it comes nearest at 5.80 eV, where ε is −2.0 + 6.2i along a, 2.1 + 7.2i along b and −2.7 + 5.9i along c.", "The remaining notes are on the crystal's structure and ground state.", "The crystal lies 10 meV per atom above another structure of this formula, one from Alexandria in space group C2/m."]}, "run_times": {"this_property": ["r²SCAN single point with independent-particle optics (12 atoms, 200 k-points, 100-point k-mesh for the optics, 213 bands, k·p interpolation between the k-points): 4.1 min on 4 vCPUs (Intel Xeon)."]}}